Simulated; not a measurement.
{"formula": "CsSCN", "space_group": "Pnma", "property": "sound speeds, the Debye temperature, and rough estimates of the thermal conductivity", "method": {"name": "Christoffel's equation for sound, starting from the crystal as relaxed in vdW-DF2", "program": "VASP 6.6.1", "run_in": "vdW-DF2", "by_quantity": ["Debye temperature, longitudinal speed of sound, transverse speed of sound: vdW-DF2, from the elastic constants"], "in_general": "The elastic constants, from strained cells in the ground state's own method, give the speeds and the Debye temperature. Cahill's model gives the conductivity of a glass, and Slack's formula a rough one for the crystal, with no scattering calculated and the anharmonicity guessed from Poisson's ratio. In our test on 51 measured crystals, with r²SCAN's elastic constants, Slack's was typically off by a factor of 2.6, either way. The ground state's own program gives the stresses. Our own scripts fit the elastic constants to them, and apply the published formulas."}, "caution": "Some of these results are doubtful; see the notes after them.", "structure": {"cell": {"a": 8.206, "b": 6.381, "c": 8.45}, "sites": [["Cs", "4c", 0.1712, 0.25, 0.1081], ["C", "4c", 0.1713, 0.25, 0.5594], ["N", "4c", 0.2845, 0.25, 0.472], ["S", "4c", 0.0171, 0.25, 0.685]], "relaxed_in": "vdW-DF2", "starting_structure": "a calculated one from the Materials Project"}, "values": {"longitudinal_sound_speed_of_a_polycrystal_in_km/s": 2.77, "shear_sound_speed_of_a_polycrystal_in_km/s": 1.34, "Debye_mean_of_the_sound_speeds_in_km/s": 1.47, "highest_sound_speed_in_any_direction_in_km/s": 3.25, "lowest_sound_speed_in_any_direction_in_km/s": 0.94, "acoustic_impedance_of_a_polycrystal_in_MRayl": 7.9, "Debye_temperature_from_the_elastic_constants_in_K": 144, "least_lattice_thermal_conductivity_at_300_K_by_Cahill's_model_in_W/(m_K)": 0.32, "lattice_thermal_conductivity_at_300_K_by_Slack's_formula_in_W/(m_K)": 0.2}, "notes_on_the_results": {"notes": ["Sound, from the elastic constants by VASP's vdW-DF2: in a polycrystal 2.77 km/s lengthwise and 1.34 in shear, from a bulk modulus of 15.1 GPa, a shear modulus of 5.2 GPa and a density of 2.87 g/cm³. Its acoustic impedance is 7.9 MRayl.", "The three waves' speeds in km/s are 2.75, 1.73 and 1.12 along a; 2.94, 1.12 and 0.94 along b; 3.18, 1.73 and 0.94 along c. Over all directions they range from 0.94 to 3.25.", "Debye temperature: 144 K, from a mean speed of 1.47 km/s, which is over the single crystal's directions and weights the slowest waves most.", "Cahill's model gives 0.32 W/(m K) at 300 K for the conductivity that its lattice would have as a glass, which is roughly the least that it could have.", "Slack's formula gives 0.16 W/(m K) at 300 K, for 16 atoms in the primitive cell and a Grüneisen parameter of 2.10, which is only guessed from Poisson's ratio, 0.35. No scattering of phonons was calculated. That is under the value for a glass, so one of the two estimates has failed here."]}, "run_times": {"this_calculation": ["The learned potential PET-OMat, finite-difference Hessian to precondition DFT's relaxation, 7 runs (16 atoms): 8 to 11 s each on 4 vCPUs (Intel Xeon), summing to 69 s.", "VASP, vdW-DF2 relaxation in a fixed cell for the elastic constants, 7 runs (16 atoms, 54 k-points): from 2.2 min (2 steps) to 9.4 min (6 steps) on 32 vCPUs, summing to 45 min.", "Together these used 24 vCPU-hours."]}}